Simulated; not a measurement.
{"formula": "Li2PbSnCl6", "space_group": "R3", "property": "electric field gradients and quadrupole couplings", "method": {"name": "r²SCAN+rVV10", "program": "dft", "known_error": "In our tests on 74 crystals, 83 quadrupole couplings of various elements lay typically 10% from the measured ones, and within 25% four times in five, though small ones can be far off."}, "notes": ["The gradients are for atoms at rest. Vzz is the tensor's principal value of largest size. A coupling is the size of eQVzz/h, for the isotope's tabulated quadrupole moment Q (Stone, IAEA, INDC(NDS)-0833, 2021). A site's number counts its element's sites in the structure's order.", "Spin–orbit coupling is left out, which can move the gradients at and beside Pb and Sn. In our tests it moved some heavy elements' by next to nothing, and Bi's in Bi₂Se₃ by over half.", "We haven't compared a gradient at Pb with measurement, so the known error doesn't cover it.", "The remaining notes are on the crystal's structure and ground state.", "Without spin–orbit coupling, the gap in r²SCAN+rVV10 of a halide of Tl or Pb is typically about 10% too narrow.", "With spin–orbit coupling a gap in r²SCAN+rVV10 is usually too narrow, so it needn't be nearer the real one than the gap without."], "structure": {"cell": {"a": 6.884, "c": 17.354}, "sites": [["Li", "3a", 0, 0, 0], ["Li", "3a", 0, 0, 0.4933], ["Pb", "3a", 0, 0, 0.2042], ["Sn", "3a", 0, 0, 0.699], ["Cl", "9b", 0.0088, 0.4168, 0.7581], ["Cl", "9b", 0.0132, 0.5929, 0.2601]], "relaxed_in": "r²SCAN+rVV10", "starting_structure": "a calculated one from the Alexandria database"}, "values": {"sites": {"Li1": {"Vzz_1e21_V_per_m2": 0.026, "asymmetry": 0.0, "isotope": "7Li", "quadrupole_coupling_size_MHz": 0.025, "highest_NQR_line_MHz": 0.013}, "Li2": {"Vzz_1e21_V_per_m2": 0.033, "asymmetry": 0.0, "isotope": "7Li", "quadrupole_coupling_size_MHz": 0.032, "highest_NQR_line_MHz": 0.016}, "Pb": {"Vzz_1e21_V_per_m2": -7.1, "asymmetry": 0.0}, "Sn": {"Vzz_1e21_V_per_m2": -6.62, "asymmetry": 0.0}, "Cl1": {"Vzz_1e21_V_per_m2": 5.58, "asymmetry": 0.48, "Vzz_axis": "at 84° to its shortest bond (to Li)", "isotope": "35Cl", "quadrupole_coupling_size_MHz": 11.0, "highest_NQR_line_MHz": 5.72}, "Cl2": {"Vzz_1e21_V_per_m2": 6.82, "asymmetry": 0.42, "Vzz_axis": "towards a neighbouring Sn", "isotope": "35Cl", "quadrupole_coupling_size_MHz": 13.5, "highest_NQR_line_MHz": 6.93}}}, "ground_state": {"method": "r²SCAN+rVV10", "program": "dft", "energy_above_hull_meV_per_atom": 31, "magnetic_order": "none"}, "notes_on_the_results": {"notes": ["By Löwdin's projections, Cl1's p orbital along the axis of Vzz holds 1.77 electrons, and the two across it 1.90 each on average; Cl2's p orbital along the axis of Vzz holds 1.74 electrons, and the two across it 1.90 each on average. These counts move charge from anions to cations, so they compare only between sites with like neighbours, and to about 0.03 electron. In our tests an imbalance of under 0.2 electron followed the gradient poorly."]}, "run_times": {"this_property": ["r²SCAN+rVV10 single point with electric field gradients (10 atoms, 196 k-points): 34 s on 4 vCPUs (Intel Xeon).", "r²SCAN+rVV10 single point (10 atoms, 196 k-points): 42 s on 4 vCPUs (Intel Xeon).", "Together these used 5.1 vCPU-minutes."]}}